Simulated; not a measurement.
{"formula": "V4MoIr5", "space_group": "P4/mmm", "property": "orbital make-up of the electronic states", "method": {"name": "r²SCAN, with Löwdin's projections of the states", "program": "our DFT code", "known_error": "In our tests on 61 crystals, our DFT code and VASP agreed within 0.05 eV on a centre and 1 point on a share nine times in ten, but another choice of orbitals often changes a share by 10 to 60% of itself, and typically moves a centre by 0.1 eV, or by 0.3 for an early metal's d and 0.7 for a metal's p."}, "notes": ["Our DFT code projects the states on free atoms' orbitals, made orthogonal by Löwdin's method, and our own script averages over energy, so counts and shares are approximate.", "A shell's centre is the mean energy of the middle 80% of its filled states, over all its element's atoms, and its marks are the means around their 10% and 90% points. Its count includes its share of the bonds, so a formally empty shell has one too.", "Energies are from the Fermi level, and states are counted down to −12 eV, or −17 for V 3d and Mo 4d. A shell may have gaps between its marks, so its centre is a mean and needn't be a level. Weight in a distant band can pull a mark far out, and the centre too.", "Densities of states are of both spins, and are converged to about 5%, except beside narrow peaks and in dips. Those at the Fermi level are averaged over about 0.1 eV, so beside a steep edge they take in its tail.", "The rest of the states lies in shells that aren't named, such as most elements' outer s, or in no orbital, as between the atoms. Most metals' empty p shells aren't projected on, so their neighbours' counts and shares take in part of that weight.", "These states are calculated without spin–orbit coupling, which would split Ir 5d."], "caution": "The crystal's structure or ground state is in some doubt; see the notes after the results.", "structure": {"cell": {"a": 2.756, "c": 18.363}, "sites": [["V", "2g", 0, 0, 0.2043], ["V", "2g", 0, 0, 0.4015], ["Mo", "1a", 0, 0, 0], ["Ir", "1d", 0.5, 0.5, 0.5], ["Ir", "2h", 0.5, 0.5, 0.1066], ["Ir", "2h", 0.5, 0.5, 0.3036]], "relaxed_in": "r²SCAN", "starting_structure": "a calculated one from the Alexandria database"}, "values": {"filled_shells": {"V 3d": {"electrons_per_atom": 3.8, "centre_eV": -2.33, "lower_mark_eV": -5.3, "upper_mark_eV": -0.4}, "Mo 4d": {"electrons_per_atom": 5.2, "centre_eV": -3.03, "lower_mark_eV": -5.9, "upper_mark_eV": -0.7}, "Ir 5d": {"electrons_per_atom": 7.9, "centre_eV": -3.61, "lower_mark_eV": -5.7, "upper_mark_eV": -1.2}}, "states_at_the_fermi_level_per_eV_per_atom": 0.76, "mean_states_per_eV_per_atom_in_ranges_from_the_fermi_level": {"−1.5 to 0 eV": 0.94, "−0.3 to 0 eV": 0.81, "0 to 0.3 eV": 0.8, "0 to 1.5 eV": 1.04}, "shares_at_the_fermi_level_percent": {"V 3d": 60, "Ir 5d": 24, "Mo 4d": 8, "the rest": 8}, "states_at_the_fermi_level_per_eV_per_atom_of_its_element": {"V 3d": 1.13, "Mo 4d": 0.64, "Ir 5d": 0.36}}, "ground_state": {"method": "r²SCAN", "program": "our DFT code", "energy_above_hull_meV_per_atom": 46, "magnetic_order": "ferromagnetic", "kind_of_order_is_decided_in_this_method": false}, "notes_on_the_results": {"notes": ["Within 1.5 eV of the Fermi level the density of states, per eV and atom and averaged over about 0.1 eV, is highest (1.46) at the upper end of that range. Within 1.5 eV of the Fermi level it is lowest (0.75) at +0.05 eV.", "The remaining notes are on the crystal's structure and ground state.", "The magnetic order is undecided, since the lowest states are too close to rank with confidence. DFT often gives a metal weak moments that the real one lacks, so this one's may not be real."]}, "run_times": {"this_property": ["Our DFT code, r²SCAN single point with density of states, 2 runs (10 atoms, 2,304-point k-mesh for the density of states, spin-polarised): 48 s (507 k-points) and 4.6 min (1,083 k-points) on 16 vCPUs (AMD EPYC)."]}}